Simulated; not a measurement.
{"material": "amorphous SiO₂/largely crystalline HfO₂ with an oxide layer of 50% Tc and 50% Y, at 3.6×10¹⁴ cations/cm²", "family": "thinner and thicker dipole layers between amorphous silica and largely crystalline hafnia", "design": {"dopant": "Tc", "codopant": "Y", "share": 50, "cations": 4}, "added_cations_1e14_per_cm2": {"Tc": 1.81, "Y": 1.81}, "method": "Learned potentials made this structure. NEP89 quenched the two films, and PET-MAD relaxed them, and then, with every mass set to 25 u, melted the middle of the stack at 5000 K, held it at 3200 K for 4.5 ps, cooled it to 1400 K in 9 ps and then to 100 K, and relaxed it. r²SCAN at 500 eV (PAW, Γ point, dipole correction) then relaxed it for up to 12 steps, towards 0.12 eV/Å. Atoms tagged 0 stayed where the potentials put them, and those tagged 2 moved as one body. The undoped stacks' and crystalline oxides' values were calculated beforehand in the DFT code, with the same PAW files. A threshold shift is the vacuum step of a blank, which is the same stack with a layer of HfO₂, less this stack's. In trials with Tc alone, at eight cations a cell, no chain of bonds joined the silica to the hafnia in 8 of 11 cells. The shift of such a cell is that of two separate faces with the oxide between them, and not of a bonded gate stack. The blank's layer has as many cations as this one. What HSE06 adds to the blank is taken from a blank with eight. No cell was tested for whether bonds still join the silica to the hafnia.", "check_against_measurements": "At this dose the method failed its check. With La, Al and Y, mean shifts from the blank were 0.165 V off, where predicting no shift gives 0.166, though the three came out in the measured order. From the stack with no layer, which wasn't the check's zero, they were 0.05 V off. The measured values were interpolated or scaled from other doses, and the other elements and quantities are unchecked at this one. No measured shift was compared for Tc. Measured with Y alone, in other stacks: −0.14 V for 0.1 nm of its oxide, and −0.22 V for 0.7 nm (Zheng et al., IEEE Transactions on Electron Devices, 2022).", "limits": "There is no silicon channel, gate metal or fixed charge, and the layer was put at the interface by hand. The potentials have no explicit long-range electrostatics. PET-MAD's energies favour large dipoles more than r²SCAN's do, so it probably exaggerates differences between layers. The slab's free faces can set its gap. The melt's height is fixed by an assumed volume for each oxide, which the added thickness mostly repeats.", "note": "This is one small glass. Its step scatters from glass to glass by 0.6 to 1.2 V, depending on the layer, so only the mean of many is a prediction. A state's shares are as the DFT code divides it among the atoms, and another division would give other shares.", "zero_of_the_shifts": "The blank only adds HfO₂ to HfO₂, which should shift nothing, yet its vacuum step lies 0.21 ± 0.05 V from that of the stack with no layer, for an unknown cause. So the zero of these shifts is unsure by about that much, and those from the blank were mostly more negative than the measured ones.", "threshold_shift_of_all_cells_V": {"mean": -0.266, "standard_error": 0.083, "cells": 114, "mean_from_the_stack_with_no_layer": -0.044}, "r2SCAN": {"vacuum_step_hafnia_less_silica_eV": -2.164, "slab_gap_eV": 1.341, "highest_filled_state_shares": {"O": 0.95, "Si": 0.03, "Hf": 0.0, "Y": 0.01, "Tc": 0.0}, "lowest_empty_state_shares": {"O": 0.5, "Si": 0.0, "Hf": 0.01, "Y": 0.01, "Tc": 0.48}, "threshold_shift_V": 1.357, "largest_force_left_eV_per_angstrom": 0.11, "dopants": {"Tc": {"effective_coordination_number": 3.96, "oxygen_bond_angstrom": 1.714, "share_of_its_oxygens_on_Si": 0.0, "share_of_its_oxygens_on_Hf": 0.38}, "Y": {"effective_coordination_number": 4.22, "oxygen_bond_angstrom": 2.214, "share_of_its_oxygens_on_Si": 0.56, "share_of_its_oxygens_on_Hf": 0.33}}, "Si_O_Si_bridges": 43, "oxygens_on_one_Si": 10, "O_O_bonds": 0}, "HSE06_on_that_structure": {"vacuum_step_hafnia_less_silica_eV": -2.292, "slab_gap_eV": 2.345}, "structure_from_the_learned_potentials": {"cell_angstrom": [10.5, 10.5, 29.0], "elements": "O Si Si O O Si Si O O Si O O Si O O O O O Si O O O O O O O O O Si O O Si O O O Si Si O O O Si O O O Si O O Si O O Si Si Si O Si O O O O Si O O Si Si Si O Si Si O O O O Hf Hf O Hf Hf O O O Hf Hf O O O O O O O O O O Hf O O O Hf Hf Hf O O O O O O Hf O Hf O O O O O O O O O Hf Hf Hf O O O Hf O O O Hf O O Hf Hf Hf O O Hf O O Hf O O Hf O Hf Y Tc O Tc O O O O O O O O Y O", "tags": "10001011111010010011000010101010111011110000100001011100011010100010011012111211221212221212222112122111222112121122222121111112121121222211112211111111111111", "positions_angstrom": [[10.305, 0.288, 9.876], [2.773, 7.508, 6.257], [5.548, 6.995, 7.061], [3.584, 1.217, 8.002], [2.722, 3.902, 12.61], [3.217, 6.475, 8.767], [9.938, 5.293, 10.814], [4.817, 6.707, 12.667], [4.957, 9.925, 9.394], [3.277, 3.209, 13.913], [8.063, 2.292, 9.78], [2.497, 7.604, 7.856], [4.752, 4.249, 16.221], [8.548, 8.969, 6.099], [0.393, 4.509, 6.835], [3.853, 1.194, 16.643], [6.854, 7.806, 7.573], [10.115, 5.268, 9.198], [4.12, 0.798, 9.425], [2.817, 0.327, 10.249], [9.142, 8.653, 8.669], [6.147, 5.694, 6.299], [2.276, 0.732, 5.869], [8.913, 0.657, 7.636], [1.0, 4.99, 11.193], [10.33, 0.14, 5.491], [9.576, 1.599, 11.934], [8.212, 4.478, 7.542], [0.393, 1.097, 11.167], [4.796, 1.503, 5.719], [8.915, 4.087, 11.371], [2.027, 4.667, 6.789], [3.332, 6.724, 10.357], [6.008, 10.265, 11.921], [5.056, 2.001, 9.992], [0.05, 9.358, 9.089], [5.046, 3.638, 9.741], [1.29, 2.422, 10.838], [5.838, 8.005, 10.742], [3.333, 8.77, 11.78], [6.69, 4.342, 7.0], [7.545, 0.778, 5.375], [4.416, 7.71, 6.104], [2.776, 3.269, 6.379], [6.161, 9.634, 10.441], [5.593, 3.934, 8.142], [2.401, 5.958, 5.821], [9.656, 5.201, 7.651], [9.346, 6.672, 7.04], [7.148, 4.834, 13.985], [8.824, 0.057, 6.104], [2.122, 3.801, 11.121], [2.138, 9.589, 11.049], [1.144, 8.657, 10.112], [1.202, 10.078, 6.197], [2.55, 5.073, 8.277], [4.798, 6.534, 8.421], [1.193, 10.466, 12.057], [3.445, 3.882, 10.16], [6.364, 1.635, 6.132], [5.985, 4.492, 10.701], [6.475, 1.238, 7.715], [8.379, 2.543, 11.39], [3.366, 1.736, 6.486], [7.773, 1.135, 8.698], [0.888, 9.844, 7.787], [4.341, 7.529, 11.362], [8.456, 7.984, 7.365], [6.737, 3.186, 5.887], [9.082, 6.515, 11.372], [7.427, 10.319, 9.695], [1.851, 8.677, 5.603], [3.98, 2.18, 20.041], [4.614, 2.25, 23.199], [3.106, 0.039, 19.95], [4.604, 9.203, 19.338], [0.946, 3.84, 19.367], [2.863, 1.102, 23.623], [7.882, 0.78, 17.84], [6.482, 0.914, 15.046], [2.861, 10.167, 22.096], [6.366, 10.166, 22.094], [8.377, 8.836, 16.839], [4.613, 3.503, 21.617], [5.094, 5.745, 16.8], [6.366, 8.793, 23.564], [9.864, 8.792, 23.575], [8.124, 8.755, 21.612], [1.793, 8.889, 18.393], [2.861, 6.354, 23.624], [6.143, 5.115, 19.75], [4.614, 0.778, 21.808], [9.861, 4.912, 22.1], [8.113, 6.031, 21.804], [6.364, 1.101, 23.622], [8.045, 6.027, 16.919], [8.073, 5.486, 19.112], [4.613, 7.5, 23.196], [5.808, 1.038, 17.025], [1.105, 8.754, 21.612], [8.116, 3.505, 21.615], [9.818, 9.983, 19.812], [5.374, 1.965, 18.859], [5.462, 9.655, 17.645], [1.112, 0.782, 21.807], [2.86, 4.914, 22.102], [4.612, 6.028, 21.809], [2.193, 2.25, 16.769], [9.896, 5.041, 19.939], [6.365, 3.542, 23.57], [2.545, 7.324, 16.11], [8.116, 0.781, 21.804], [9.405, 7.228, 14.753], [1.946, 5.968, 18.507], [1.112, 3.503, 21.62], [2.859, 8.794, 23.564], [6.363, 6.353, 23.622], [8.116, 2.248, 23.197], [6.363, 4.915, 22.099], [7.301, 2.972, 14.506], [4.614, 8.753, 21.612], [0.625, 3.572, 17.442], [8.882, 2.62, 15.566], [8.058, 9.45, 18.992], [0.711, 0.865, 17.285], [10.322, 2.122, 19.468], [7.974, 7.491, 19.071], [8.115, 7.5, 23.195], [5.947, 3.168, 16.161], [9.859, 3.54, 23.574], [5.226, 0.266, 13.649], [0.985, 0.462, 19.192], [1.11, 7.501, 23.196], [3.065, 4.326, 19.97], [9.86, 6.349, 23.624], [9.864, 10.162, 22.097], [9.863, 1.097, 23.625], [1.111, 6.029, 21.808], [4.391, 5.444, 18.792], [2.286, 2.154, 18.994], [4.183, 7.342, 19.014], [9.264, 2.301, 17.481], [2.863, 3.543, 23.575], [1.112, 2.248, 23.202], [7.093, 5.72, 12.029], [8.181, 7.401, 15.879], [10.472, 7.233, 17.176], [1.594, 7.378, 17.55], [4.248, 1.979, 13.559], [6.365, 9.899, 20.025], [8.224, 3.758, 18.172], [6.713, 7.602, 14.982], [4.1, 4.442, 14.733], [7.267, 2.408, 12.547], [3.633, 3.863, 17.358], [2.091, 2.764, 14.9], [4.536, 7.175, 14.788], [4.423, 9.223, 14.447]]}, "structure_after_r2SCAN": {"cell_angstrom": [10.5, 10.5, 29.0], "elements": "O Si Si O O Si Si O O Si O O Si O O O O O Si O O O O O O O O O Si O O Si O O O Si Si O O O Si O O O Si O O Si O O Si Si Si O Si O O O O Si O O Si Si Si O Si Si O O O O Hf Hf O Hf Hf O O O Hf Hf O O O O O O O O O O Hf O O O Hf Hf Hf O O O O O O Hf O Hf O O O O O O O O O Hf Hf Hf O O O Hf O O O Hf O O Hf Hf Hf O O Hf O O Hf O O Hf O Hf Y Tc O Tc O O O O O O O O Y O", "tags": "10001011111010010011000010101010111011110000100001011100011010100010011012111211221212221212222112122111222112121122222121111112121121222211112211111111111111", "positions_angstrom": [[10.327, 0.293, 9.878], [2.773, 7.508, 6.257], [5.548, 6.995, 7.061], [3.584, 1.217, 8.002], [2.818, 3.974, 12.547], [3.217, 6.475, 8.767], [9.97, 5.295, 10.808], [4.902, 6.726, 12.625], [4.975, 9.916, 9.346], [3.412, 3.285, 13.831], [8.081, 2.294, 9.769], [2.497, 7.604, 7.856], [4.918, 4.34, 16.116], [8.548, 8.969, 6.099], [0.393, 4.509, 6.835], [4.029, 1.287, 16.604], [6.854, 7.806, 7.573], [10.115, 5.268, 9.198], [4.141, 0.791, 9.411], [2.856, 0.315, 10.262], [9.142, 8.653, 8.669], [6.147, 5.694, 6.299], [2.276, 0.732, 5.869], [8.913, 0.657, 7.636], [1.03, 4.98, 11.169], [10.33, 0.14, 5.491], [9.6, 1.6, 11.93], [8.212, 4.478, 7.542], [0.42, 1.092, 11.17], [4.796, 1.503, 5.719], [8.952, 4.085, 11.357], [2.027, 4.667, 6.789], [3.344, 6.696, 10.363], [6.061, 10.238, 11.858], [5.086, 1.981, 9.991], [0.05, 9.358, 9.089], [5.064, 3.619, 9.725], [1.328, 2.413, 10.864], [5.852, 7.99, 10.677], [3.355, 8.752, 11.766], [6.69, 4.342, 7.0], [7.545, 0.778, 5.375], [4.416, 7.71, 6.104], [2.776, 3.269, 6.379], [6.183, 9.611, 10.378], [5.593, 3.934, 8.142], [2.401, 5.958, 5.821], [9.656, 5.201, 7.651], [9.346, 6.672, 7.04], [7.241, 4.906, 13.935], [8.824, 0.057, 6.104], [2.159, 3.802, 11.089], [2.154, 9.579, 11.044], [1.152, 8.654, 10.109], [1.202, 10.078, 6.197], [2.55, 5.073, 8.277], [4.798, 6.534, 8.421], [1.213, 10.456, 12.058], [3.459, 3.848, 10.105], [6.364, 1.635, 6.132], [6.0, 4.472, 10.687], [6.475, 1.238, 7.715], [8.412, 2.546, 11.364], [3.366, 1.736, 6.486], [7.773, 1.135, 8.698], [0.888, 9.844, 7.787], [4.366, 7.527, 11.326], [8.456, 7.984, 7.365], [6.737, 3.186, 5.887], [9.127, 6.52, 11.377], [7.453, 10.31, 9.667], [1.851, 8.677, 5.603], [4.182, 2.314, 19.928], [4.811, 2.395, 23.073], [3.312, 0.192, 19.85], [4.767, 9.316, 19.224], [1.136, 3.972, 19.247], [3.06, 1.247, 23.497], [8.058, 0.907, 17.768], [6.647, 1.0, 14.983], [3.057, 10.312, 21.97], [6.563, 10.311, 21.968], [8.552, 8.993, 16.749], [4.81, 3.648, 21.491], [5.295, 5.836, 16.683], [6.562, 8.938, 23.438], [10.06, 8.937, 23.449], [8.321, 8.9, 21.486], [2.145, 9.041, 18.284], [3.058, 6.499, 23.498], [6.357, 5.254, 19.645], [4.81, 0.923, 21.682], [10.058, 5.057, 21.974], [8.31, 6.176, 21.678], [6.561, 1.246, 23.496], [8.348, 6.203, 16.81], [8.282, 5.617, 18.982], [4.81, 7.646, 23.07], [5.999, 1.137, 16.937], [1.302, 8.9, 21.486], [8.312, 3.65, 21.489], [10.015, 10.106, 19.7], [5.584, 2.132, 18.766], [5.646, 9.751, 17.548], [1.309, 0.927, 21.681], [3.057, 5.059, 21.976], [4.809, 6.173, 21.683], [2.37, 2.336, 16.684], [10.099, 5.195, 19.814], [6.562, 3.688, 23.444], [2.756, 7.453, 15.985], [8.312, 0.926, 21.678], [9.668, 7.463, 14.653], [2.127, 6.116, 18.361], [1.309, 3.648, 21.494], [3.056, 8.939, 23.438], [6.56, 6.498, 23.497], [8.312, 2.393, 23.072], [6.56, 5.06, 21.973], [7.445, 3.048, 14.44], [4.811, 8.898, 21.486], [0.806, 3.686, 17.338], [9.049, 2.708, 15.471], [8.239, 9.582, 18.899], [0.885, 0.967, 17.212], [10.506, 2.263, 19.38], [8.137, 7.625, 18.954], [8.312, 7.646, 23.069], [6.108, 3.255, 16.085], [10.056, 3.685, 23.448], [5.392, 0.368, 13.574], [1.169, 0.608, 19.116], [1.307, 7.646, 23.07], [3.264, 4.485, 19.85], [10.057, 6.494, 23.498], [10.06, 10.308, 21.972], [10.06, 1.242, 23.499], [1.308, 6.174, 21.682], [4.614, 5.553, 18.676], [2.467, 2.292, 18.909], [4.388, 7.442, 18.907], [9.441, 2.423, 17.377], [3.06, 3.688, 23.449], [1.309, 2.393, 23.076], [7.129, 5.74, 11.956], [8.417, 7.573, 15.755], [10.706, 7.523, 17.089], [1.838, 7.549, 17.437], [4.389, 2.059, 13.489], [6.533, 10.023, 19.909], [8.4, 3.896, 18.04], [6.946, 7.711, 14.853], [4.242, 4.506, 14.645], [7.293, 2.408, 12.518], [3.799, 3.977, 17.258], [2.237, 2.813, 14.818], [4.747, 7.28, 14.709], [4.623, 9.327, 14.406]]}, "run_times": ["melt and quench of 2 cells with the learned potential PET-MAD, 64 runs (158 atoms): 2,080 to 5,128 s each on 4 vCPUs (AMD EPYC, Intel Xeon).", "r²SCAN relaxation, 128 runs (158 atoms): 125 to 677 s each on 16 vCPUs (AMD EPYC, Intel Xeon).", "HSE06 single point, 3 runs (158 atoms): 720 to 1,061 s each on 16 vCPUs (AMD EPYC)."]}